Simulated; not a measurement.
{"fragment": "N2H4", "formula": "H4N2", "covered_by": "(EtCp)*, 3 in the cell, or 1.6 a nm²", "abbreviations": {"EtCp": "ethylcyclopentadienyl, C7H9"}, "face": "Ir(211)", "about": "Part of a network of reactions for the thermal atomic layer deposition of Ir on itself. The slab was cut from the crystal at rev-vdW-DF2's lattice (a = 3.859 Å), and is 8.5 Å thick, with its lowest 50% of atoms held. It has (111) terraces three atoms wide, between (100) steps. In rev-vdW-DF2's tests of this slab with Cl, CO and an adatom, a finer k-mesh than the energies' moved an energy of adsorption by up to 0.008 eV (0.4%), a wider cell (where the site was the same) by 0.009 eV (0.5%), and more held layers by 0.02 eV (1.2%), where the percentages are of those energies' mean size.", "method": "Plane-wave PAW DFT in our DFT code. rev-vdW-DF2 made the structures and vibrations, from starts that learned potentials proposed, and r²SCAN+rVV10, optB88-vdW and RPBE are single points on those structures. optB88-vdW is close kin to rev-vdW-DF2, so their agreement shows little. RPBE has no dispersion, so it binds large fragments too weakly, to the slab and to each other. A star marks what is adsorbed. Energies are electronic, with no zero-point energy unless they say so. PET-MAD ran with D3 dispersion. The slab is Ir120, with its lowest 60 atoms held, in a cell of 1.82 nm² by 25 Å, with a dipole correction. Its k-mesh is 2×2 shifted for structures and 2×2 shifted for energies, which are extrapolated from a Gaussian smearing of 0.2 eV. Each energy had a search for lower electronic states. rev-vdW-DF2's also tested for a magnet, and the other methods have spin only where it found one. In a bond or a structure the slab's atoms are marked (s) and the layer's (l), and z is from the slab's highest atom under the layer alone. Atoms count as bonded within 1.22 times the sum of their covalent radii plus 0.1 Å, and hollows of different stacking aren't told apart. Wavenumbers are with the slab held still, so by the reduced mass the stretch of a bond to one of its atoms is too low, by up to about half where that atom is much the lighter. The layer is held still too, so the stretch of a heavy atom's bond to one of its light atoms can be several times too low. The layer's copies are spectators, and whatever the equation names is added to them. Every structure has that same count, which stay whole on the slab but are arranged anew, and its energy is taken against the layer alone, as its own search arranged it, which needn't be the lowest way. What is added can squeeze the spectators into the rest of a small cell, which can cost more than on a wide face at this coverage. Only a metal atom that is added, bare or in a complex, may bond to spectators, and not if one of its ligands is their like. Any other bond to one counts as another species, and so as another step. Whether such a layer would form, or last at a process's temperature, isn't tested here.", "the_layer_alone_in_rev-vdW-DF2": {"copies_by_their_bonds": {"C to 1 Ir (×5)": 2, "C to 1 Ir (×4)": 1}}, "known_errors": ["Against 9 binding energies of H, O and small molecules on Ru, Rh and Ir, derived from measurements, the mean absolute error was 0.33 eV (29% of the mean size) in rev-vdW-DF2, 0.49 (43%) in r²SCAN+rVV10, 0.33 (29%) in optB88-vdW and 0.29 (25%) in RPBE. In rev-vdW-DF2, all of them were too strong. RPBE's error is mostly that of NH₃ and two alkanes, which it binds too weakly or not at all. In rev-vdW-DF2, 7 differences between them of over 0.2 eV (0.61 on average) were 25% off, and 100% had the right sign. So rev-vdW-DF2 missed our pass mark (0.2 eV and 25%, with differences under 50% off and 85% right in sign). Trends between faces are barely tested. No measured case had a halogen, a precursor or a large ligand, or was on Mo or a compound.", "That check is of clean faces. Among spectators only two values were checked, water's binding among O on Ru and CO's barrier to burning among O on Rh (with 0.44 of a layer, against the measured 0.5), and the mean absolute error was 0.18 eV (20% of the mean size) in rev-vdW-DF2, 0.33 (37%) in r²SCAN+rVV10, 0.18 (21%) in optB88-vdW and 0.27 (30%) in RPBE. These are too few for a pass.", "A lower arrangement may exist. A fragment that is no step's reactant has seldom had such a start.", "Of 161 random states and tops on covered faces, a search twice as long from another seed found one lower by over 0.1 eV for 29 (18%), by 1.12 eV at most, and only a higher one for 25. It found one for 1 of the 2 that had none.", "In 14 random cases with no spin in the narrower cells, VASP's r²SCAN+rVV10 gave the saddles' heights over their two ends within 0.008 eV of this program's on average (1.0% of their mean size), and 0.04 eV at worst."], "search": "The learned potential PET-MAD relaxed 66 starts, and then 32 changes to the lowest. Another learned potential relaxed the lowest again. DFT relaxed 4 of the proposed structures.", "reaction": "N2H4(g) → N2H4*", "its_energy_eV": {"covered": {"rev-vdW-DF2": -1.64, "r²SCAN+rVV10": -1.88, "optB88-vdW": -1.59, "RPBE": -0.73, "range": "1.15 eV, 79% of their mean size (0.29 eV without RPBE)", "signs": "agree"}, "clean": {"rev-vdW-DF2": -2.08, "r²SCAN+rVV10": -2.34, "optB88-vdW": -2.02, "RPBE": -1.23}}, "rise_from_the_clean_face_eV": {"rev-vdW-DF2": 0.44, "r²SCAN+rVV10": 0.46, "optB88-vdW": 0.43, "RPBE": 0.5, "range": "0.07 eV, 15% of their mean size (0.03 eV without RPBE)", "signs": "agree"}, "in_rev-vdW-DF2": {"bonded": "N to 1 Ir (×2)", "bonded_on_the_clean_face": "N to 1 Ir (×2)", "bonds_to_the_slab_Å": {"N1–Ir(s)": [2.17], "N4–Ir(s)": [2.16]}, "own_bonds_Å": {"N1–H2": 1.03, "N1–H3": 1.04, "N1–N4": 1.47, "N4–H5": 1.03, "N4–H6": 1.03}, "bader_charge_e": 0.25, "bader_charges_e": {"N1": -0.67, "H2": 0.37, "H3": 0.42, "N4": -0.66, "H5": 0.4, "H6": 0.39}, "work_function_eV": {"the_layer_alone": 4.12, "with_it": 3.55}, "wavenumbers_cm-1": "50 161 184 327 403 560 618 840 1037 1068 1156 1307 1536 1554 3100 3272 3299 3394", "to_the_nearest_spectators_Å": ["H6–H(l) 2.63", "H5–H(l) 2.65", "H2–H(l) 3.16"], "structure_Å": "N1 0.00 0.00 1.63; H2 0.17 -0.51 2.51; H3 0.91 0.24 1.19; N4 -0.71 1.26 1.87; H5 -1.49 1.07 2.50; H6 -0.09 1.97 2.28; Ir(s) -0.96 -0.94 -0.06; Ir(s) -1.52 1.78 -0.07; H(l) 1.78 3.79 1.90; H(l) -3.14 -0.99 2.69; H(l) 0.69 -3.63 2.54"}, "notes": ["Some of the clean face's values are from a cell of another width."], "run_times": ["a search for a fragment's layers with the learned potential PET-MAD (280 atoms): 9,107 s on 16 vCPUs (Intel Xeon).", "anneals by molecular dynamics, and relaxations with a learned potential, and not DFT (168 atoms): 125 s on one shared H100.", "relaxations with a learned potential, and not DFT, 2 runs (168 to 174 atoms): 2 s each on one shared H100.", "rev-vdW-DF2 relaxation of a slab in our DFT code, 8 runs (168 to 174 atoms): 372 to 1,632 s each on 16 vCPUs (AMD EPYC, Intel Xeon).", "rev-vdW-DF2 single point on a slab in our DFT code, with a search for lower electronic states, 4 runs (168 to 174 atoms): 85 to 900 s each on 16 vCPUs (AMD EPYC, Intel Xeon).", "a search for a fragment's poses with the learned potential PET-MAD (126 atoms): 364 s on 16 vCPUs (AMD EPYC).", "a search for a fragment's poses among spectators with the learned potential PET-MAD (174 atoms): 847 s on 16 vCPUs (AMD EPYC).", "r²SCAN+rVV10 single point on a slab in our DFT code, with a search for lower electronic states, 2 runs (168 to 174 atoms): 577 to 1,637 s each on 16 vCPUs (Intel Xeon).", "optB88-vdW single point on a slab in our DFT code, with a search for lower electronic states, 2 runs (168 to 174 atoms): 105 to 319 s each on 16 vCPUs (AMD EPYC, Intel Xeon).", "RPBE single point on a slab in our DFT code, with a search for lower electronic states, 2 runs (168 to 174 atoms): 91 to 121 s each on 16 vCPUs (Intel Xeon).", "rev-vdW-DF2 force constants of an adsorbate by finite differences in our DFT code (174 atoms): 6,027 s on 16 vCPUs (Intel Xeon)."]}